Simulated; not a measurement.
{"formula": "SrYMg2Ni8", "space_group": "R3m", "property": "Bader charges", "method": {"name": "r²SCAN, with Bader's analysis of the density", "program": "our DFT code", "known_error": "In our tests on over 100 crystals, our DFT code's and VASP's mean charges of an element differed by 0.01 e in the median, and by about 0.3 e at most, in perchlorates, where our DFT code's match a calculation with all the electrons."}, "notes": ["A Bader charge is not an oxidation state: in a salt it's usually smaller, and in an alloy it also counts how the atoms share the space.", "Our own script averages the atoms' charges, and gives any maximum of the density on a bond between two like atoms of a non-metal or metalloid to those atoms.", "Electrons between the atoms, as in an electride, count as an atom's unless the density has a maximum there."], "caution": "The crystal's structure or ground state is in some doubt; see the notes after the results.", "values": {"mean_charges_e": {"Sr": 1.12, "Y": 1.54, "Mg": 1.53, "Ni": -0.71}, "mean_basin_volumes_Å3": {"Sr": 15.8, "Y": 14.3, "Mg": 6.2, "Ni": 16.3}}, "structure": {"cell": {"a": 4.958, "c": 24.328}, "sites": [["Sr", "3a", 0, 0, 0], ["Y", "3a", 0, 0, 0.4993], ["Mg", "3a", 0, 0, 0.3752], ["Mg", "3a", 0, 0, 0.8744], ["Ni", "3a", 0, 0, 0.1875], ["Ni", "3a", 0, 0, 0.6881], ["Ni", "9b", 0.1631, 0.8369, 0.7725], ["Ni", "9b", 0.1666, 0.8334, 0.2679]], "relaxed_in": "r²SCAN", "starting_structure": "a calculated one, made by putting other elements into a structure from the Materials Project or the Crystallography Open Database and relaxing it with the learned potential PET-OMat"}, "ground_state": {"method": "r²SCAN", "program": "our DFT code", "energy_above_hull_meV_per_atom": 67, "magnetic_order": "ferromagnetic", "kind_of_order_is_decided_in_this_method": false}, "notes_on_the_results": {"notes": ["The remaining notes are on the crystal's structure and ground state.", "The magnetic order is undecided, since the lowest states are too close to rank with confidence. DFT often gives a metal weak moments that the real one lacks, so this one's may not be real."]}, "run_times": {"this_property": ["Our DFT code, r²SCAN single point with Bader charges (12 atoms, 512 k-points, spin-polarised): 1.9 min on 16 vCPUs (Intel Xeon)."]}}